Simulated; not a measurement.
{"material": "ZrO2 with Y on 12.5% of the cation sites and compensating vacancies on 3.12% of the O sites, stress-free", "series": ["Fluorite oxides with 4 Y on cation sites and 2 anion vacancies, in a cell of 32 formula units, stress-free: the host changes", "ZrO2 with 4 X on cation sites and 2 anion vacancies, in a cell of 32 formula units, stress-free: the element X changes", "ZrO2 with 2n Y on cation sites and n anion vacancies, in a cell of 32 formula units, stress-free: the number n changes", "ZrO2 with 4 Y on cation sites and 2 anion vacancies, in a cell of 32 formula units, stress-free: the dopants' arrangement changes"], "method": "Plane-wave PAW DFT in our DFT code, with static nuclei, in a neutral periodic cell of 32 formula units, Zr28Y4O62. Structures were searched with the learned potential PET-MAD, which also proposed the steps, and relaxed on r²SCAN+rVV10's forces at the k-point (¼, ¼, ¼). Values in r²SCAN, PBEsol and LDA are each relaxed again in that functional, on its own lattice, and HSE06's are single points on the r²SCAN+rVV10 structures. Energies, gaps and charges are taken on four k-points that include Γ, after a search for lower electronic states, which also tries spin in the main method, and in the others if the gap is narrow. A gap is between the last filled and the first empty level there, a defect's included. The smooth cutoff is centred at 570 eV, or 510 eV in HSE06. The cell's edges are free and its angles held. The polar phase's long axis is a, its polar and spacer layers alternate along b, and its polar axis is c. Space groups are those of the pure oxides. The starting state was tested for a plateau by relaxing its atoms further, towards 0.001 eV/Å, and then its cell if they moved, and any fall of over 0.5 meV per formula unit was kept. The reversed states and any minimum on a route weren't tested so. The cations are in one fixed quasi-random arrangement. Coordinations are Hoppe's effective ones, with their weighted bond lengths. The dopants' and vacancies' sites aren't searched again in the reversed state, so it can differ in energy. Uniform reversal is a climbing elastic band on which the rows of anions along c are held in step, as is the ions' net shift along a and b. The atoms are otherwise free. A barrier is its top over the starting state. That top wasn't tested for a second unstable direction, so a lower way may lie beside it. The polarisation is half the charge that a reversal moves along c, by Berry phases. Those phases, and the images' and the reversed state's energies, are at (¼, ¼, ¼). The steepest slope is the field along c at which the band's own path would run downhill throughout. Nothing is relaxed in a field, so it only estimates the intrinsic coercive field. Real films switch by nuclei and moving walls, at lower fields.", "known_errors": ["The checks against measurements give mean differences, for r²SCAN+rVV10 unless another method is named. Our marks were set beforehand. A value's is in brackets, and changes between compositions or stresses have to be within 50% of their size, with 80% going the right way.", "The polarisation by the tetragonal route, against spontaneous ones inferred from Y-doped HfO2 films: 12% off on 3 values (mark 20%). This met our marks.", "That polarisation, against √3 times the remanent one of (111) HfO2 films with Ce, Y or Zr: 2.1 times as large on 5 values (mark 20%); the changes are 46% off; 2 of 2 go the right way. This missed our marks. A remanent value counts only the part of a film that is polar and switches.", "The steepest slope of a uniform reversal's energy against its polarisation, on the route where it's least, against the coercive fields along c of (111) HfO2 films with Ce, Y or Zr: 7.7 times as large on 5 values (mark 50%). This missed our marks. Films switch by nuclei and moving walls.", "Barriers have no measured values. Other dopants weren't checked, nor the effects of vacancies or strain.", "VASP's r²SCAN+rVV10 differs by 4% on 22 barriers (of 74 meV per formula unit on average).", "In undoped crystals, on 24 barriers (of 106 meV per formula unit on average), the differences from the RPA are 5% for r²SCAN+rVV10, 7% for r²SCAN, 5% for PBEsol, 9% for LDA and 12% for HSE06.", "The free path is searched twice, the second time harder, and the lower sound one is kept. ", "Our DFT code warns that the Berry phases' mesh is coarse, but 2×2×4 k-points changed 15 polarisations by 0.3% at most.", "Another quasi-random arrangement of the dopants changed 48 uniform barriers by 11% on average, and 37 meV per formula unit at most."], "doubts": ["Some of these results are doubtful; see the notes after them."], "starting_state": {"r²SCAN+rVV10": {"a_b_c_A": [5.283, 5.101, 5.153], "volume_per_cation_site_A3": 34.72, "by_element": {"Y": {"coordination": 6.8, "bond_A": 2.296, "bader_charge_e": 2.26}, "Zr": {"coordination": 6.5, "bond_A": 2.137, "bader_charge_e": 2.68}, "O": {"coordination": 3.3, "bond_A": 2.149, "bader_charge_e": -1.35}}, "mean_anion_shifts_from_fluorite_A": {"tetragonal_along_a": 0.313, "polar_along_c": 0.242, "antipolar_along_c": 0.235}}, "gap_eV": {"r²SCAN+rVV10": 3.87, "HSE06": 4.96}}, "uniform_reversal": {"by the tetragonal structure": {"motion": "The threefold oxygens go back through their fluorite sites, and the same layers end polar.", "no_band_to_a_reversed_state": "In r²SCAN+rVV10 the reversed state relaxed to a structure nearer to the tetragonal phase. It ended 0.20 Å rms from the pure tetragonal phase, with 0 atoms over 0.7 Å from its sites, and 12% of the way to the polar phase.", "barrier_to_the_tetragonal_phase_meV_per_formula_unit": {"r²SCAN+rVV10": 5.0, "HSE06": 6.7}, "r²SCAN+rVV10": {"tetragonal_minimum": "yes", "anions'_mean_travel_against_the_cations_A": 0.222, "effective_charge_of_an_anion_over_that_travel_e": -1.98, "images": {"charge_switched_uC_per_cm2": [0.0, 5.1, 10.9, 17.2, 24.5, 32.4, 39.3], "energy_meV_per_formula_unit": [0.0, 2.4, 4.9, 1.5, -10.4, -25.8, -32.6], "largest_force_left_eV_per_A": 0.03}}, "top": {"r²SCAN+rVV10": {"a_b_c_A": [5.249, 5.115, 5.152], "volume_per_cation_site_A3": 34.58, "by_element": {"Y": {"coordination": 7.0, "bond_A": 2.302, "bader_charge_e": 2.26}, "Zr": {"coordination": 6.4, "bond_A": 2.136, "bader_charge_e": 2.68}, "O": {"coordination": 3.3, "bond_A": 2.15, "bader_charge_e": -1.36}}, "mean_anion_shifts_from_fluorite_A": {"tetragonal_along_a": 0.273, "polar_along_c": 0.173, "antipolar_along_c": 0.151}}, "gap_eV": {"r²SCAN+rVV10": 4.06, "HSE06": 5.16}}}, "with the layers changing roles": {"motion": "The spacer layers turn polar as the polar ones turn into spacers. Halfway is the Pbcn structure, or the tetragonal one where the antipolar shift vanishes.", "no_band_to_a_reversed_state": "In r²SCAN+rVV10 the reversed state relaxed to a structure nearer to the tetragonal phase. It ended 0.20 Å rms from the pure tetragonal phase, with 0 atoms over 0.7 Å from its sites, and 12% of the way to the polar phase."}, "across the cation planes": {"motion": "The threefold oxygens go on through a plane of cations, by the Pbcm structure. That moves charge the opposite way to the other two routes.", "no_band_to_a_reversed_state": "In r²SCAN+rVV10 the reversed state relaxed to a structure nearer to the tetragonal phase. It ended 0.17 Å rms from the pure tetragonal phase, with 0 atoms over 0.7 Å from its sites, and 14% of the way to the monoclinic phase."}}, "notes_on_the_results": {"doubts": ["Of two searches for the stress-free polar phase, before any neutral vacancy was added, the less distorted cell was kept, which lay 15% of the way to another phase or variant. The other, at 28%, was 20 meV per formula unit lower in r²SCAN+rVV10."]}, "run_times": ["tighter r²SCAN+rVV10 relaxations of the phases in our DFT code, 12 runs (94 atoms): 55 to 154 s each on 8 vCPUs (Intel Xeon).", "one route's r²SCAN+rVV10 relaxations and elastic bands in our DFT code, with starts and steps from PET-MAD, 3 runs (94 atoms): 255 to 1,333 s each on 4 vCPUs (AMD EPYC).", "r²SCAN+rVV10 single points in our DFT code, with a search for lower electronic states and Bader charges (94 atoms): 560 s on 16 vCPUs (AMD EPYC).", "the phases, bands and saddle relaxed again in r²SCAN, in our DFT code, with steps from PET-MAD (94 atoms): 173 s on 8 vCPUs (AMD EPYC).", "tighter r²SCAN relaxations of the phases in our DFT code (94 atoms): 441 s on 8 vCPUs (Intel Xeon).", "r²SCAN single points in our DFT code, with a search for lower electronic states (94 atoms): 166 s on 16 vCPUs (AMD EPYC).", "the phases, bands and saddle relaxed again in PBEsol, in our DFT code, with steps from PET-MAD (94 atoms): 211 s on 8 vCPUs (AMD EPYC).", "tighter PBEsol relaxations of the phases in our DFT code (94 atoms): 154 s on 8 vCPUs (Intel Xeon).", "PBEsol single points in our DFT code, with a search for lower electronic states (94 atoms): 37 s on 16 vCPUs (AMD EPYC).", "the phases, bands and saddle relaxed again in LDA, in our DFT code, with steps from PET-MAD (94 atoms): 262 s on 8 vCPUs (AMD EPYC).", "tighter LDA relaxations of the phases in our DFT code (94 atoms): 145 s on 8 vCPUs (Intel Xeon).", "LDA single points in our DFT code, with a search for lower electronic states (94 atoms): 39 s on 16 vCPUs (AMD EPYC).", "HSE06 single points in our DFT code, with a search for lower electronic states (94 atoms): 33 s on one H200.", "r²SCAN+rVV10 single points in our DFT code, with a search for lower electronic states and Berry phases (94 atoms): 204 s on 8 vCPUs (AMD EPYC).", "r²SCAN+rVV10 single points in our DFT code, with a search for lower electronic states, 2 runs (94 atoms): 115 to 126 s each on 8 vCPUs (AMD EPYC)."]}